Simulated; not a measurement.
{"formula": "ThRuAsN", "space_group": "P4/nmm", "property": "band gap", "method": {"name": "HSE06, without phonons or spin–orbit coupling, but for the values that name the coupling", "program": "dft", "known_error": "In our tests HSE06 closed several narrow gaps, of up to 0.3 eV, and an optical one of 0.75 eV. A zero can also be false where the real crystal has a lower symmetry."}, "notes": ["The calculation keeps the crystal's symmetry, so it could miss a gap that needs orbitals or charges to order, or atoms to pair."], "structure": {"origin_choice": 2, "cell": {"a": 4.117, "c": 8.487}, "sites": [["Th", "2c", 0.25, 0.25, 0.3663], ["Ru", "2a", 0.75, 0.25, 0], ["As", "2c", 0.25, 0.25, 0.8494], ["N", "2b", 0.75, 0.25, 0.5]], "relaxed_in": "r²SCAN", "starting_structure": "a calculated one from the Alexandria database"}, "values": {"band_gap_eV": 0.0, "band_gap_with_spin_orbit_eV": 0.0}, "ground_state": {"method": "r²SCAN", "program": "dft", "energy_above_hull_meV_per_atom": 0, "band_gap_eV": 0.0, "band_gap_with_spin_orbit_eV": 0.0, "magnetic_order": "none"}, "notes_on_the_results": {"notes": ["When HSE06 is made self-consistent with spin–orbit coupling, there is still no gap."]}, "run_times": {"this_property": ["HSE06 single point with band energies (8 atoms, 128 k-points, bands at 1 k-point): 19 s on 16 vCPUs (Intel Xeon).", "HSE06 single point (8 atoms, 128 k-points): 19 s on 16 vCPUs (Intel Xeon).", "r²SCAN+SOC single point with band energies (8 atoms, 192 k-points, with a search for the band edges over many further k-points): 33 s on 16 vCPUs (Intel Xeon).", "HSE06+SOC single point with band energies (8 atoms, 128 k-points, bands at 2 k-points): 3.0 min on 16 vCPUs (AMD EPYC).", "Together these used 66 vCPU-minutes."]}}